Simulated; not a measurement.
{"material": "amorphous SiO₂/largely crystalline HfO₂ with an oxide layer of 50% B and 50% Mg", "family": "dipole layers between amorphous silica and largely crystalline hafnia", "design": {"dopant": "Mg", "codopant": "B", "share": 50}, "added_cations_1e14_per_cm2": {"B": 3.63, "Mg": 3.63}, "method": "Learned potentials made this structure. NEP89 quenched the two films, and PET-MAD relaxed them, and then, with every mass set to 25 u, melted the middle of the stack at 5000 K, held it at 3200 K for 4.5 ps, cooled it to 1400 K in 9 ps and then to 100 K, and relaxed it. r²SCAN at 500 eV (PAW, Γ point, dipole correction) then relaxed it for up to 12 steps, towards 0.12 eV/Å. Atoms tagged 0 stayed where the potentials put them, and those tagged 2 moved as one body. The undoped stacks' and crystalline oxides' values were calculated beforehand in the DFT code, with the same PAW files. A threshold shift is the vacuum step of a blank, which is the same stack with a layer of HfO₂, less this stack's.", "check_against_measurements": "This method missed its check: for six elements, differences between mean shifts were 0.32 V off, where 0.25 was allowed and predicting no change gives 0.44. That supports a large change's direction, and not its size. The other quantities are unchecked.", "limits": "There is no silicon channel, gate metal or fixed charge, and the layer was put at the interface by hand. The potentials have no explicit long-range electrostatics. PET-MAD's energies favour large dipoles more than r²SCAN's do, so it probably exaggerates differences between layers. The slab's free faces can set its gap. The melt's height is fixed by an assumed volume for each oxide, which the added thickness mostly repeats.", "note": "This is one small glass. Its step scatters from glass to glass by 0.6 to 1.2 V, depending on the layer, so only the mean of many is a prediction. A state's shares are as the DFT code divides it among the atoms, and another division would give other shares.", "zero_of_the_shifts": "The blank only adds HfO₂ to HfO₂, which should shift nothing, yet its vacuum step lies 0.26 ± 0.05 V from that of the stack with no layer, for an unknown cause. So the zero of these shifts is unsure by about that much, and those from the blank were mostly more negative than the measured ones. This layer's mean shift is negative from the blank and positive from the stack with no layer, so the calculation doesn't show which way it moves a threshold.", "threshold_shift_of_all_cells_V": {"mean": -0.23, "standard_error": 0.079, "cells": 127, "mean_from_the_stack_with_no_layer": 0.039}, "r2SCAN": {"vacuum_step_hafnia_less_silica_eV": -1.211, "slab_gap_eV": 4.29, "highest_filled_state_shares": {"O": 0.96, "Si": 0.0, "Hf": 0.04, "Mg": 0.0, "B": 0.0}, "lowest_empty_state_shares": {"O": 0.37, "Si": 0.0, "Hf": 0.62, "Mg": 0.0, "B": 0.0}, "threshold_shift_V": -0.217, "largest_force_left_eV_per_angstrom": 0.083, "dopants": {"B": {"effective_coordination_number": 2.89, "oxygen_bond_angstrom": 1.37, "share_of_its_oxygens_on_Si": 0.25, "share_of_its_oxygens_on_Hf": 0.75}, "Mg": {"effective_coordination_number": 4.15, "oxygen_bond_angstrom": 2.01, "share_of_its_oxygens_on_Si": 0.28, "share_of_its_oxygens_on_Hf": 0.89}}, "Si_O_Si_bridges": 41, "oxygens_on_one_Si": 14, "O_O_bonds": 0}, "structure_from_the_learned_potentials": {"cell_angstrom": [10.5, 10.5, 28.0], "elements": "O Si Si Si O O O Si O O O Si Si O Si O Si Si Si O Si O O Si O O O Si Si O O O O O Si O O Si O O Si O O O O Si O O Si O O O O Si O Si O O O Si Si O O Si O O O O O O O O O O O O O O O Hf O O O Hf O O O Hf O O Hf O Hf O O O O Hf O O O Hf O O Hf O O Hf Hf Hf O O O Hf O Hf O O O O O Hf Hf Hf Hf O O O Hf Hf O O Hf O O O Hf Hf Hf O Hf O O O O Mg O B B O O Mg O Mg B O O O O O Mg B", "tags": "001111000001101110010001101001100011101001111100110101001111100011011110122121111112121212212111211222211221211221212212121221111222122211212221111111111111111111", "positions_angstrom": [[3.377, 3.662, 5.732], [4.443, 4.417, 6.715], [7.012, 6.35, 8.906], [4.396, 1.312, 14.419], [8.363, 5.015, 14.066], [0.758, 5.415, 11.528], [4.053, 10.207, 8.18], [3.452, 9.07, 7.177], [10.32, 10.194, 5.545], [0.429, 7.787, 6.828], [9.6, 4.135, 7.043], [5.663, 8.481, 11.836], [4.997, 10.454, 9.504], [0.727, 4.237, 5.088], [4.911, 1.888, 17.992], [4.215, 0.986, 10.44], [8.221, 6.877, 11.244], [1.226, 7.245, 8.177], [0.24, 4.218, 8.162], [6.457, 5.109, 9.877], [5.361, 7.169, 6.66], [0.87, 9.965, 8.0], [9.397, 2.346, 5.054], [7.702, 1.077, 10.166], [0.898, 1.175, 9.82], [4.699, 8.564, 6.273], [7.645, 2.712, 10.326], [9.644, 3.925, 5.456], [10.428, 0.563, 8.675], [4.386, 8.175, 12.725], [9.005, 0.399, 9.459], [4.219, 6.012, 6.593], [7.773, 5.666, 7.687], [6.551, 6.678, 5.668], [0.906, 1.341, 11.438], [4.264, 3.549, 10.906], [10.032, 3.905, 9.556], [0.819, 9.331, 6.5], [4.502, 3.397, 18.177], [2.749, 7.837, 8.015], [1.814, 3.294, 5.934], [8.14, 7.235, 9.656], [0.387, 10.497, 12.115], [6.689, 7.249, 11.689], [2.376, 1.714, 11.99], [1.661, 6.72, 10.992], [6.019, 4.172, 6.323], [0.948, 5.666, 8.273], [3.882, 2.092, 11.548], [6.453, 0.617, 9.219], [9.992, 1.498, 7.422], [9.295, 7.71, 12.04], [1.41, 1.772, 5.524], [3.418, 4.388, 9.77], [2.364, 9.515, 6.049], [7.235, 5.285, 6.178], [1.62, 7.756, 12.252], [1.968, 3.67, 10.011], [0.955, 7.574, 9.77], [7.322, 4.184, 10.971], [0.574, 3.978, 10.803], [4.112, 3.984, 8.24], [5.928, 7.349, 8.188], [10.37, 1.303, 5.84], [8.511, 5.264, 11.309], [0.117, 2.768, 11.782], [1.483, 3.366, 7.532], [6.4, 9.463, 13.001], [5.286, 9.126, 10.408], [6.802, 3.876, 12.5], [3.045, 5.943, 10.322], [8.346, 4.826, 5.061], [1.176, 9.606, 14.624], [3.413, 5.282, 21.128], [10.412, 0.032, 21.125], [8.772, 1.064, 19.269], [6.912, 7.81, 20.938], [5.952, 7.655, 16.556], [0.231, 7.355, 17.088], [3.466, 9.974, 18.924], [4.959, 6.205, 19.295], [1.676, 0.894, 19.319], [5.961, 6.64, 14.243], [10.413, 3.808, 22.514], [6.805, 5.362, 17.589], [8.661, 2.515, 22.885], [6.473, 1.649, 17.571], [1.662, 1.145, 21.408], [2.428, 9.252, 17.4], [5.162, 7.767, 22.894], [3.413, 3.807, 22.511], [7.647, 0.45, 11.668], [5.164, 1.144, 21.408], [0.25, 4.963, 16.535], [1.595, 3.555, 18.273], [5.78, 1.028, 15.108], [3.411, 2.556, 20.924], [10.304, 8.943, 13.197], [5.046, 1.017, 19.391], [1.666, 4.955, 22.945], [3.412, 0.029, 21.122], [8.663, 6.4, 21.425], [1.662, 2.514, 22.879], [0.747, 1.565, 16.657], [2.214, 0.12, 15.976], [8.663, 10.211, 22.942], [10.413, 5.284, 21.132], [6.603, 7.353, 18.454], [10.412, 9.064, 22.52], [1.852, 3.631, 16.112], [8.562, 7.048, 16.111], [5.163, 2.514, 22.88], [10.405, 2.56, 20.927], [10.378, 5.572, 18.438], [5.163, 4.954, 22.944], [7.047, 5.836, 15.671], [10.404, 7.811, 20.939], [8.66, 7.768, 22.9], [8.951, 1.823, 16.032], [6.911, 2.558, 20.925], [9.395, 3.783, 18.682], [8.662, 1.148, 21.41], [7.048, 0.065, 18.86], [5.165, 6.396, 21.422], [6.914, 3.807, 22.513], [7.811, 8.96, 18.247], [5.274, 9.091, 18.855], [0.263, 2.968, 14.859], [5.213, 8.296, 14.782], [3.413, 9.063, 22.517], [6.915, 5.283, 21.13], [1.664, 10.21, 22.939], [0.109, 2.132, 18.774], [5.162, 10.21, 22.94], [1.66, 7.768, 22.892], [8.664, 4.956, 22.946], [1.88, 6.668, 15.839], [3.377, 4.943, 18.857], [6.913, 9.062, 22.52], [1.669, 6.047, 19.295], [1.663, 6.397, 21.422], [6.914, 0.03, 21.125], [3.41, 7.808, 20.937], [8.572, 6.277, 19.257], [4.668, 1.913, 12.941], [10.311, 4.926, 14.318], [2.996, 5.378, 16.936], [9.87, 7.247, 16.005], [10.184, 2.101, 15.74], [1.854, 5.079, 14.637], [3.142, 2.114, 15.231], [7.558, 4.395, 19.129], [3.79, 0.859, 17.379], [7.118, 2.156, 15.756], [7.274, 4.215, 13.742], [3.7, 10.287, 14.477], [6.592, 3.87, 14.91], [8.626, 9.936, 13.635], [3.312, 7.773, 15.075], [0.015, 7.179, 14.747], [2.733, 8.85, 13.397], [7.605, 10.157, 12.787]]}, "structure_after_r2SCAN": {"cell_angstrom": [10.5, 10.5, 28.0], "elements": "O Si Si Si O O O Si O O O Si Si O Si O Si Si Si O Si O O Si O O O Si Si O O O O O Si O O Si O O Si O O O O Si O O Si O O O O Si O Si O O O Si Si O O Si O O O O O O O O O O O O O O O Hf O O O Hf O O O Hf O O Hf O Hf O O O O Hf O O O Hf O O Hf O O Hf Hf Hf O O O Hf O Hf O O O O O Hf Hf Hf Hf O O O Hf Hf O O Hf O O O Hf Hf Hf O Hf O O O O Mg O B B O O Mg O Mg B O O O O O Mg B", "tags": "001111000001101110010001101001100011101001111100110101001111100011011110122121111112121212212111211222211221211221212212121221111222122211212221111111111111111111", "positions_angstrom": [[3.377, 3.662, 5.732], [4.443, 4.417, 6.715], [7.035, 6.379, 8.893], [4.59, 1.258, 14.298], [8.563, 4.948, 13.93], [0.809, 5.402, 11.528], [4.053, 10.207, 8.18], [3.452, 9.07, 7.177], [10.32, 10.194, 5.545], [0.429, 7.787, 6.828], [9.6, 4.135, 7.043], [5.75, 8.457, 11.734], [5.042, 10.471, 9.453], [0.727, 4.237, 5.088], [5.157, 1.796, 17.778], [4.25, 1.002, 10.37], [8.314, 6.886, 11.159], [1.226, 7.245, 8.177], [0.24, 4.218, 8.162], [6.482, 5.13, 9.849], [5.361, 7.169, 6.66], [0.87, 9.965, 8.0], [9.397, 2.346, 5.054], [7.724, 1.093, 10.11], [0.912, 1.197, 9.797], [4.699, 8.564, 6.273], [7.698, 2.727, 10.2], [9.644, 3.925, 5.456], [10.428, 0.563, 8.675], [4.475, 8.132, 12.607], [9.022, 0.359, 9.457], [4.219, 6.012, 6.593], [7.773, 5.666, 7.687], [6.551, 6.678, 5.668], [0.984, 1.341, 11.415], [4.32, 3.566, 10.881], [10.071, 3.884, 9.563], [0.819, 9.331, 6.5], [4.7, 3.298, 17.924], [2.749, 7.837, 8.015], [1.814, 3.294, 5.934], [8.211, 7.263, 9.578], [0.503, 10.475, 12.07], [6.77, 7.232, 11.576], [2.457, 1.721, 11.965], [1.702, 6.706, 10.966], [6.019, 4.172, 6.323], [0.948, 5.666, 8.273], [3.955, 2.098, 11.494], [6.488, 0.636, 9.146], [9.992, 1.498, 7.422], [9.373, 7.704, 11.985], [1.41, 1.772, 5.524], [3.45, 4.39, 9.761], [2.364, 9.515, 6.049], [7.235, 5.285, 6.178], [1.693, 7.75, 12.212], [2.012, 3.664, 10.005], [0.963, 7.566, 9.77], [7.401, 4.19, 10.872], [0.624, 3.965, 10.795], [4.112, 3.984, 8.24], [5.928, 7.349, 8.188], [10.37, 1.303, 5.84], [8.592, 5.273, 11.196], [0.185, 2.755, 11.78], [1.483, 3.366, 7.532], [6.507, 9.407, 12.905], [5.368, 9.141, 10.333], [6.946, 3.831, 12.401], [3.076, 5.945, 10.291], [8.346, 4.826, 5.061], [1.319, 9.575, 14.549], [3.681, 5.201, 20.928], [10.68, -0.05, 20.925], [9.031, 0.992, 19.074], [7.18, 7.728, 20.738], [6.16, 7.619, 16.393], [0.396, 7.294, 16.985], [3.729, 9.882, 18.76], [5.23, 6.126, 19.108], [1.946, 0.827, 19.12], [6.089, 6.56, 14.095], [10.681, 3.727, 22.314], [7.028, 5.292, 17.412], [8.929, 2.433, 22.685], [6.724, 1.58, 17.375], [1.93, 1.064, 21.208], [2.64, 9.168, 17.274], [5.429, 7.686, 22.694], [3.681, 3.726, 22.311], [7.656, 0.516, 11.632], [5.432, 1.063, 21.208], [0.485, 4.931, 16.373], [1.828, 3.505, 18.086], [5.996, 0.935, 14.928], [3.679, 2.474, 20.725], [10.405, 8.923, 13.152], [5.294, 0.963, 19.193], [1.934, 4.873, 22.745], [3.68, -0.052, 20.922], [8.93, 6.319, 21.225], [1.93, 2.433, 22.679], [0.971, 1.504, 16.5], [2.411, 0.055, 15.877], [8.931, 10.13, 22.742], [10.681, 5.203, 20.932], [6.876, 7.298, 18.262], [10.679, 8.983, 22.321], [2.122, 3.61, 15.941], [8.725, 6.999, 15.988], [5.43, 2.432, 22.68], [10.673, 2.478, 20.727], [10.636, 5.497, 18.284], [5.431, 4.872, 22.744], [7.225, 5.781, 15.502], [10.671, 7.73, 20.739], [8.928, 7.687, 22.7], [9.197, 1.761, 15.835], [7.179, 2.476, 20.726], [9.642, 3.704, 18.494], [8.93, 1.066, 21.211], [7.307, -0.009, 18.666], [5.432, 6.315, 21.222], [7.182, 3.725, 22.313], [8.086, 8.9, 18.062], [5.552, 9.027, 18.703], [0.523, 2.931, 14.712], [5.372, 8.23, 14.644], [3.68, 8.981, 22.317], [7.182, 5.201, 20.93], [1.932, 10.128, 22.739], [0.352, 2.052, 18.577], [5.429, 10.128, 22.74], [1.928, 7.687, 22.692], [8.932, 4.874, 22.746], [2.056, 6.634, 15.708], [3.644, 4.885, 18.658], [7.18, 8.981, 22.32], [1.943, 5.982, 19.107], [1.93, 6.316, 21.222], [7.181, -0.052, 20.925], [3.678, 7.726, 20.737], [8.822, 6.194, 19.07], [4.817, 1.872, 12.826], [10.53, 4.871, 14.163], [3.237, 5.348, 16.762], [10.038, 7.198, 15.901], [10.434, 2.052, 15.57], [2.067, 5.068, 14.48], [3.386, 2.092, 15.126], [7.811, 4.326, 18.919], [4.071, 0.722, 17.177], [7.363, 2.054, 15.561], [7.468, 4.147, 13.622], [3.858, 10.256, 14.354], [6.803, 3.792, 14.793], [8.721, 9.942, 13.531], [3.476, 7.749, 14.962], [0.177, 7.15, 14.641], [2.853, 8.836, 13.304], [7.681, 10.164, 12.706]]}, "run_times": ["melt and quench of 2 cells with the learned potential PET-MAD, 64 runs (162 atoms): 2,674 to 4,575 s each on 4 vCPUs (AMD EPYC, Intel Xeon).", "r²SCAN relaxation, 128 runs (162 atoms): 99 to 1,332 s each on 16 vCPUs (AMD EPYC, Intel Xeon).", "HSE06 single point, 4 runs (162 atoms): 365 to 832 s each on 16 vCPUs (AMD EPYC, Intel Xeon)."]}